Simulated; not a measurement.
{"formula": "Ag2HgSnSe4", "space_group": "Pmn2_1", "property": "point defect", "of": {"defect": "interstitial H"}, "method": {"name": "HSE06 supercell at one k-point, with the atoms relaxed from where r²SCAN+rVV10 left them after a search in PBEsol, and corrected for its size, with r²SCAN+rVV10's changes of energy in a larger supercell of 96 atoms", "program": "VASP 6.6.1, with our DFT code for the band gap and the permittivities, and pydefect 0.10.1 for the correction", "known_error": "Hydrogen's levels were 0.09 eV from measured ones on average in eight semiconductors; those tests had no larger supercell, no relaxation in the hybrid and no host whose gap r²SCAN closes."}, "notes": ["Charges from +1 to −1 were calculated, in a supercell of 48 atoms whose images lie 10.3 Å apart. There, at one mean-value k-point, away from Γ, VASP relaxed 34 defect structures with PBEsol, and then, with r²SCAN+rVV10, the best at each charge that the defect held. A relaxation stops, often at its first step in the second functional, once it is predicted to gain under 4 meV more in the first or 8 meV in the second, and that gain is counted. One that runs out of steps may have up to 50 meV left. The size correction (after Kumagai and Oba) uses a static permittivity taken as 12.4 to 16.6 by axis. In our DFT code's perturbation theory with r²SCAN a polar vibration is too near zero in frequency to fix the permittivity, and that vibration is taken as real and very soft. That functional gives this crystal next to no gap, so the permittivity is a rough one, from a coarse k-mesh that avoids the points of high symmetry.", "A shallow level's depth isn't the hybrid's own, since the model takes its mass and permittivity from the study in r²SCAN.", "The remaining notes are on the crystal's structure and ground state.", "r²SCAN+rVV10 puts Cu's and Ag's filled d levels too high, so such a compound's gap is typically 0.6 to 1.1 eV too narrow, and can close."], "caution": "Some of these results are doubtful; see the notes after them.", "values": {"host_band_gap_eV": 0.47, "stable_charges": [1, 0], "transition_levels": [{"charges": "+1/0", "above_valence_band_eV": 0.47, "below_conduction_band_eV": 0.0, "kind": "shallow donor"}]}, "structure": {"cell": {"a": 8.386, "b": 7.45, "c": 7.073}, "sites": [["Ag", "4b", 0.2438, 0.1794, 0], ["Hg", "2a", 0, 0.3518, 0.4695], ["Sn", "2a", 0, 0.6678, 0.9791], ["Se", "2a", 0, 0.3489, 0.8529], ["Se", "2a", 0, 0.6828, 0.3408], ["Se", "4b", 0.2554, 0.1562, 0.3665]], "relaxed_in": "r²SCAN+rVV10", "starting_structure": "a measured one from the Crystallography Open Database"}, "ground_state": {"method": "r²SCAN+rVV10", "program": "our DFT code", "energy_above_hull_meV_per_atom": 14, "magnetic_order": "none"}, "notes_on_the_results": {"notes": ["VASP then relaxed the perfect cell and four of the defect's structures in HSE06, on the same lattice but without dispersion forces. The perfect cell's atoms moved by up to 0.05 Å, which gained 0.09 eV, and the defect's structures were given the same moves beforehand. The valence-band top is the perfect cell's highest level, moved by r²SCAN's step from its k-point to the true top. The gap of 0.47 eV is HSE06's by our DFT code on r²SCAN's structure, plus the 0.04 eV by which relaxing widened it at the cell's k-point. Spin–orbit coupling is left out, and may narrow that gap by up to a few tenths of an eV.", "With r²SCAN+rVV10, VASP also relaxed the states that are stable or nearly so in a larger supercell, of 96 atoms whose images lie 13.3 Å apart, and corrected them likewise. That changed their energies by 0.00 eV at +1. HSE06 wasn't run in that cell, and its energies at those charges are given the same changes.", "As the Fermi level rises through the gap, the defect's charge goes from +1 to 0. (+1/0) is shallow: no deeper state of its electron was found, and a hydrogen-like model with a calculated band mass of 0.097 free-electron masses binds it by under 0.01 eV. No negative state was found to be stable in the gap (though the crossing (+1/−1) lies only 0.42 eV inside the conduction band).", "Counting from the valence-band top, the study from r²SCAN+rVV10's energies, in HSE06's gap of 0.43 eV on r²SCAN's structure, has (+1/0) shallow, under 0.01 eV from the conduction-band bottom by a hydrogen-like model.", "At a charge of +1, it has 1 Se at 1.50 Å.", "The defect's own relaxation in HSE06 gained 0.01 eV at +1, 0.10 eV at 0 and 0.02 eV at −1.", "From H₂ gas at 1000 K and 1 bar, whatever else that would form, H⁺ costs 0.68 eV with the Fermi level at the valence-band top.", "Only its likeliest places were calculated, so a lower one may have been missed. With so narrow a gap in r²SCAN the bands are far from parabolic, so the band mass is rough, and so is a shallow level's depth. Only the nearest neighbours are listed, so longer bonds may be left out.", "In r²SCAN+rVV10 the crystal's bands meet or nearly do, so its step to the valence-band top is rough."]}, "run_times": {"this_property": ["Our DFT code, r²SCAN single point, 2 runs (16 atoms): 23 s (24 k-points) and 72 s (200 k-points) on 4 vCPUs (Intel Xeon).", "Our DFT code, r²SCAN single point with band energies (16 atoms, 120 k-points, bands at 127 k-points): 4 s on one H100 GPU.", "Our DFT code, r²SCAN single point with band energies, 2 runs (16 atoms, 120 k-points): 14 s (bands at 20 k-points) and 31 s (bands at 18 k-points) on 16 vCPUs.", "Our DFT code, r²SCAN single point with band energies (16 atoms, 54 k-points, bands at 4 k-points): 40 s on 4 vCPUs (Intel Xeon).", "Our DFT code, HSE06 single point with band energies, 2 runs (16 atoms, 36 k-points): 3.4 min (bands at 4 k-points) and 12 min (bands at 3 k-points) on 16 vCPUs (AMD EPYC).", "Our DFT code, HSE06 single point (16 atoms, 36 k-points): 9.7 min on 16 vCPUs (Intel Xeon).", "Our DFT code, r²SCAN DFPT permittivity and Born charges with their ground state (16 atoms, 3×3×3 k-mesh): 6.3 min on 16 vCPUs (AMD EPYC).", "Our DFT code, r²SCAN DFPT Γ-point phonons with their ground state (16 atoms, 3×3×3 k-mesh): 76 min on 16 vCPUs (AMD EPYC).", "pydefect, finite-size charge corrections, 36 runs: 2 to 3 s each on 4 vCPUs, summing to 75 s.", "Its runs, timed or not, include those on the perfect crystal, and the semilocal search for the defect's structures."]}}